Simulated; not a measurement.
{"formula": "AgGaSSe", "space_group": "I-42d", "property": "random alloy", "of": {"alloy": "AgGa(S1-xSex)2", "x": 0.5}, "method": {"name": "r²SCAN on a special quasirandom cell of 96 atoms, at 0 K and without the entropy of mixing; the gap is HSE06's without spin–orbit coupling, self-consistent on one k-point, plus what a dense mesh adds in the end members, and with degenerate band edges averaged", "program": "The DFT code, and icet 4.0 for the arrangement", "known_error": "In our tests on 14 alloys of tetrahedral semiconductors, the gap (with spin–orbit coupling, where that was calculated) was on average 0.2 eV narrower than the measured one (mostly at low temperature); outside the nitrides the bowing was on average 0.1 eV off, and usually too small; and six alloys' interaction parameters lay on average 0.03 eV from those fitted to phase diagrams, usually above."}, "notes": ["The gap with spin–orbit coupling is HSE06's, less the 0.02 eV that the coupling takes from the end members' gaps in r²SCAN, in proportion.", "The distances are means over each shared site's 4 nearest atoms.", "The formation energy is relative to fcc Ag, α-Ga, trigonal Se and orthorhombic S₈."], "caution": "Some of these results are doubtful; see the notes after them.", "structure": {"cell": {"a": 5.883, "c": 10.684}, "sites": [["Ag", "4a", 0, 0, 0], ["Ga", "4b", 0, 0, 0.5], [{"S": 0.5, "Se": 0.5}, "8d", 0.2855, 0.25, 0.125]], "relaxed_in": "r²SCAN", "starting_structure": "one between the relaxed AgGaS2 and AgGaSe2, both begun in the structure of AgGaS2, which is a measured one from the Crystallography Open Database"}, "values": {"band_gap_eV": 1.78, "band_gap_with_spin_orbit_eV": 1.76, "gap_type": "direct", "valence_top_at": "Γ", "conduction_bottom_at": "Γ", "bowing_at_this_x_eV": 0.18, "end_members_gaps_in_this_structure_eV": {"AgGaS2": 2.25, "AgGaSe2": 1.4}, "mixing_energy_meV_per_atom": 5.0, "interaction_parameter_eV_per_shared_site": 0.04, "formation_energy_eV_per_atom": -0.583, "density_g_per_cm3": 5.18, "volume_Å3_per_atom": 23.11, "volume_above_vegards_law_percent": -0.2, "mean_nearest_neighbour_distances_Å": {"Ag–S": 2.55, "Ag–Se": 2.66, "Ga–S": 2.3, "Ga–Se": 2.41}}, "measured": ["Measured on AgGaSSe (alloy, I-42d): band gap 2.33 eV (nanostructure, UV-vis absorption edge extrapolation)."], "ground_state": {"method": "r²SCAN", "program": "dft", "energy_above_hull_meV_per_atom": 5}, "notes_on_the_results": {"notes": ["The structure is the supercell's average, in AgGaS2's symmetry, and the atoms lie up to 0.25 Å from its sites. A learned potential took the relaxation's first steps, and DFT finished it.", "Another structure of this formula, one from the Materials Project in space group Cc, lies 1 meV per atom below the crystal, which counts as a tie, and has nearly the same volume."]}, "run_times": {"this_property": ["r²SCAN single point, 2 runs (8 atoms): 9 s (75 k-points, spin-polarised) and 10 s (245 k-points) on 4 vCPUs (AMD EPYC).", "r²SCAN relaxation (8 atoms, 75 k-points, 5 steps): 10 s on 4 vCPUs (AMD EPYC).", "r²SCAN single point with band energies, 2 runs (8 atoms, 75 k-points): 6 s (bands at 3 k-points) and 9 s (bands at 38 k-points) on 4 vCPUs (AMD EPYC).", "The learned potential PET-MAD, first guess at the structure, which DFT may not use (8 atoms): 10 s on 4 vCPUs (Intel Xeon).", "r²SCAN single point, 5 runs (8 atoms): from 15 s (6×6×6 k-mesh) to 23 s (96 k-points) on 4 vCPUs (Intel Xeon), summing to 86 s.", "r²SCAN relaxation (8 atoms, 5×5×5 k-mesh, 4 steps): 18 s on 4 vCPUs (Intel Xeon).", "r²SCAN relaxation (96 atoms, 2×2×2 k-mesh, 4 steps): 4.3 min on 16 vCPUs (Intel Xeon).", "r²SCAN single point with band energies, 4 runs (8 atoms): from 7 s (12 k-points, bands at 4 k-points) to 28 s (5×5×5 k-mesh, bands at 70 k-points) on 4 vCPUs (Intel Xeon), summing to 57 s.", "r²SCAN single point with band energies (96 atoms, 1 k-point, bands at 1 k-point): 40 s on 16 vCPUs (Intel Xeon).", "The learned potential PET-MAD, relaxations of the shaken end members, with the choice of their supercell (96 atoms): 35 s on 4 vCPUs (Intel Xeon).", "HSE06 single point with band energies, 4 runs (8 atoms, bands at 4 k-points): from 21 s (12 k-points) to 43 s (75 k-points) on 16 vCPUs (Intel Xeon), summing to 1.9 min.", "icet and the learned potential PET-MAD, search for a special quasirandom structure, and its relaxation to start DFT from (96 atoms): 42 s on 4 vCPUs (Intel Xeon).", "r²SCAN+SOC single point with band energies, 2 runs (8 atoms, 12 k-points, bands at 4 k-points): 17 to 28 s each on 4 vCPUs (Intel Xeon).", "HSE06 single point with unfolded bands (96 atoms, 1 k-point, bands at 1 k-point): 27 min on 32 vCPUs (Intel Xeon).", "Together these used 17 vCPU-hours.", "Its runs, timed or not, include those on its pure end members."]}}